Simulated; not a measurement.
{"formula": "Sc5HfAu6", "space_group": "Immm", "property": "Mössbauer parameters", "of": {"nucleus": "197Au"}, "method": {"name": "r²SCAN", "program": "dft", "known_error": "Those of linear gold(I) were 11 to 38% too small, and those of square-planar gold(III) up to 1.9 mm/s off, most of all where the measured one is near zero."}, "notes": ["Spin–orbit coupling is left out, which can move the gradients at and beside Hf and Au. In our tests it moved some heavy elements' by next to nothing, and Bi's in Bi₂Se₃ by over half.", "Where the asymmetry is near 1, the signs and Vzz's axis say little.", "The line was fitted to shifts from −1.47 to +2.45 mm/s, so one outside that range may be further off."], "values": {"sites": {"Au1": {"isomer_shift_mm_per_s": null, "quadrupole_splitting_mm_per_s": -0.76, "Vzz_1e21_V_per_m2": -6.41, "asymmetry": 0.84, "Vzz_axis": "along b (towards a neighbouring Au)"}, "Au2": {"isomer_shift_mm_per_s": null, "quadrupole_splitting_mm_per_s": -0.51, "Vzz_1e21_V_per_m2": -4.55, "asymmetry": 0.57, "Vzz_axis": "at 68° to its shortest bond (to Hf)"}}}, "structure": {"cell": {"a": 4.782, "b": 6.852, "c": 14.255}, "sites": [["Sc", "2a", 0, 0, 0], ["Sc", "4i", 0, 0, 0.3256], ["Sc", "4j", 0.5, 0, 0.1609], ["Hf", "2d", 0.5, 0, 0.5], ["Au", "4h", 0, 0.2282, 0.5], ["Au", "8l", 0, 0.2659, 0.1654]], "relaxed_in": "r²SCAN", "starting_structure": "a calculated one from the Alexandria database"}, "ground_state": {"method": "r²SCAN", "program": "dft", "energy_above_hull_meV_per_atom": 29, "magnetic_order": "none"}, "notes_on_the_results": {"notes": ["The parameters are for atoms at rest. Velocities are for the γ ray of 77.3 keV. The splitting has the sign of eQVzz, for the ground level's tabulated quadrupole moment Q of +547 mb (Stone, IAEA, INDC(NDS)-0833, 2021). A site's number counts its element's sites in the structure's order.", "At Au1 the isomer shift comes out as +5.47 mm/s.", "At Au2 the isomer shift comes out as +5.65 mm/s.", "By Löwdin's projections in the DFT code, Au1's d orbitals hold 9.57 electrons, and dxy + dx²−y² − (dxz + dyz)/2 − dz² is 0.00, with z along the axis of Vzz; Au2's d orbitals hold 9.58 electrons, and dxy + dx²−y² − (dxz + dyz)/2 − dz² is 0.00, with z along the axis of Vzz. These counts move charge from anions to cations, so they compare only between sites with like neighbours, and to about 0.03 electron. A positive imbalance makes Vzz more positive, but uneven p orbitals, which aren't counted, often outweigh it.", "The isomer shift is against a source in Pt, from the density at the nucleus by a straight line that is fitted to the measured shifts of 12 sites. It misses those by nearly a fifth of their range, so the shift isn't given as a value."]}, "run_times": {"this_property": ["r²SCAN single point with electric field gradients (12 atoms, 960 k-points): 3.4 min on 4 vCPUs (Intel Xeon).", "r²SCAN single point with electric field gradients on a coarser k-mesh as a check (12 atoms, 432 k-points): 2.0 min on 4 vCPUs (Intel Xeon).", "r²SCAN single point (12 atoms, 432 k-points): 17 s on 16 vCPUs (AMD EPYC).", "Together these used 26 vCPU-minutes."]}}